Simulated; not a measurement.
{"formula": "Hf6NiBi2", "space_group": "P-62m", "property": "orbital make-up of the electronic states", "method": {"name": "r²SCAN, with Löwdin's projections of the states", "program": "our DFT code", "known_error": "In our tests on 61 crystals, our DFT code and VASP agreed within 0.05 eV on a centre and 1 point on a share nine times in ten, but another choice of orbitals often changes a share by 10 to 60% of itself, and typically moves a centre by 0.1 eV, or by 0.3 for an early metal's d and 0.7 for a metal's p."}, "notes": ["Our DFT code projects the states on free atoms' orbitals, made orthogonal by Löwdin's method, and our own script averages over energy, so counts and shares are approximate.", "A shell's centre is the mean energy of the middle 80% of its filled states, over all its element's atoms, and its marks are the means around their 10% and 90% points. Its count includes its share of the bonds, so a formally empty shell has one too.", "Energies are from the Fermi level, and states are counted down to −12 eV, or −17 for Hf 5d, Bi 6s and Bi 6p. A shell may have gaps between its marks, so its centre is a mean and needn't be a level. Weight in a distant band can pull a mark far out, and the centre too.", "Densities of states are of both spins, and are converged to about 5%, except beside narrow peaks and in dips. Those at the Fermi level are averaged over about 0.1 eV, so beside a steep edge they take in its tail.", "The rest of the states lies in shells that aren't named, such as most elements' outer s, or in no orbital, as between the atoms. Most metals' empty p shells aren't projected on, so their neighbours' counts and shares take in part of that weight.", "These states are calculated without spin–orbit coupling, which would split Bi 6p and Hf 5d."], "structure": {"cell": {"a": 7.776, "c": 3.664}, "sites": [["Hf", "3f", 0.3904, 0, 0], ["Hf", "3g", 0.7653, 0, 0.5], ["Ni", "1a", 0, 0, 0], ["Bi", "2d", "1/3", "2/3", 0.5]], "relaxed_in": "r²SCAN", "starting_structure": "a calculated one from the Materials Project"}, "values": {"filled_shells": {"Hf 5d": {"electrons_per_atom": 3.1, "centre_eV": -1.92, "lower_mark_eV": -5.0, "upper_mark_eV": -0.4}, "Ni 3d": {"electrons_per_atom": 8.7, "centre_eV": -2.7, "lower_mark_eV": -3.2, "upper_mark_eV": -1.3}, "Bi 6s": {"electrons_per_atom": 1.5, "centre_eV": -12.12, "lower_mark_eV": -12.8, "upper_mark_eV": -9.3}, "Bi 6p": {"electrons_per_atom": 3.6, "centre_eV": -3.9, "lower_mark_eV": -5.8, "upper_mark_eV": -1.6}}, "states_at_the_fermi_level_per_eV_per_atom": 0.56, "mean_states_per_eV_per_atom_in_ranges_from_the_fermi_level": {"−1.5 to 0 eV": 0.88, "−0.3 to 0 eV": 0.57, "0 to 0.3 eV": 0.56, "0 to 1.5 eV": 0.73}, "shares_at_the_fermi_level_percent": {"Hf 5d": 83, "Ni 3d": 8, "Bi 6p": 2, "the rest": 7}, "states_at_the_fermi_level_per_eV_per_atom_of_its_element": {"Hf 5d": 0.7, "Ni 3d": 0.42, "Bi 6s": 0.005, "Bi 6p": 0.048}}, "ground_state": {"method": "r²SCAN", "program": "our DFT code", "energy_above_hull_meV_per_atom": 0, "magnetic_order": "none"}, "notes_on_the_results": {"notes": ["Within 1.5 eV of the Fermi level the density of states, per eV and atom and averaged over about 0.1 eV, is highest (1.57) at −0.70 eV. It stays above half of that from −1.03 to −0.48 eV. Within 1.5 eV of the Fermi level it is lowest (0.50) at +0.80 eV."]}, "run_times": {"this_property": ["Our DFT code, r²SCAN single point with density of states (9 atoms, 360 k-points, 1,800-point k-mesh for the density of states): 45 s on 16 vCPUs (AMD EPYC)."]}}